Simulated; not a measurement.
{"formula": "Rh2CuZn", "space_group": "C2/m", "property": "plasma frequency and Fermi velocity", "method": {"name": "r²SCAN", "program": "The DFT code and BoltzTraP2 26.3.1", "known_error": "In our tests on 28 metals, its plasma frequencies missed the measured ones by 13% in the median and were mostly too high, most of all in the magnets Fe and FeSn, at 1.7 and 2.6 times the measured."}, "notes": ["BoltzTraP2 interpolated the bands from 3007 irreducible k-points. The sums over the Fermi surface are at 300 K, without spin–orbit coupling. The plasma frequency is Drude's, unscreened. All electrons are taken to have one mean free path λ, which isn't calculated. Correlations that make electrons heavier are left out."], "values": {"plasma_frequency_eV": 5.83, "rms_fermi_velocity_1e5_m_per_s": 4.52, "resistivity_times_mean_free_path_1e-16_ohm_m2": 7.65, "lowest_plasma_frequency_eV": 4.14, "highest_plasma_frequency_eV": 6.69, "resistivity_times_mean_free_path_along_best_axis_1e-16_ohm_m2": 6.28, "resistivity_times_mean_free_path_along_worst_axis_1e-16_ohm_m2": 11.5}, "structure": {"cell": {"a": 8.537, "b": 2.701, "c": 4.652, "beta": 100.8}, "sites": [["Rh", "4i", 0.2489, 0, 0.7519], ["Cu", "2a", 0, 0, 0], ["Zn", "2d", 0, 0.5, 0.5]], "relaxed_in": "r²SCAN", "starting_structure": "a calculated one from the Alexandria database"}, "ground_state": {"method": "r²SCAN", "program": "dft", "energy_above_hull_meV_per_atom": 80, "magnetic_order": "none"}, "notes_on_the_results": {"notes": ["The plasma frequency is 6.69 eV along b, 6.33 along c and 4.14 normal to the bc plane, with a root mean square of 5.83. On their own k-mesh, these sums have 0.84 states per eV and atom at the Fermi level.", "The resistivity times λ is 6.28 × 10⁻¹⁶ Ω m² along b, 6.87 at 2° from c and 11.5 at 2° from the normal to the bc plane, with a harmonic mean of 7.65."]}, "run_times": {"this_property": ["r²SCAN single point with band energies, 3 runs (4 atoms, 972 k-points): from 22 s (bands at 414 k-points) to 25 s (bands at 320 k-points) on 4 vCPUs (AMD EPYC), summing to 71 s.", "r²SCAN single point with band energies, 3 runs (4 atoms, 972 k-points): from 6 s (bands at 1,503 k-points) to 8 s (bands at 1,504 k-points) on 16 vCPUs (AMD EPYC), summing to 21 s.", "BoltzTraP2, band interpolation and Boltzmann transport, 3 runs (4 atoms, 7 bands): from 12 s (414 irreducible k-points) to 61 s (3,007 irreducible k-points) on 4 vCPUs (AMD EPYC), summing to 89 s.", "Together these used 16 vCPU-minutes."]}}